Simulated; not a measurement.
{"formula": "Sc4IrAu3", "space_group": "P4/mmm", "property": "relaxed structure and formation energy", "method": {"name": "r²SCAN", "program": "our DFT code", "known_error": "On alloys and other crystals with few anions or none in our tests, it missed measured formation enthalpies by 0.05 eV per atom and volumes by 1.5% on average. Its competing phases and elements may have used any of our builds. Put on one zero, their energies agreed within 0.13 meV per atom in nine of ten, but about one magnetic run in fifty ended in another state."}, "notes": ["A learned potential took the relaxation's first steps, and DFT finished it. No distortion of lower symmetry was looked for, except any that an order of spins or orbitals brings, so the crystal may be unstable against one.", "The values with spin–orbit coupling rest on a further run, with no atom moved. All the others leave it out. In our tests on six compounds, our DFT code and VASP differed by 0.01 eV per atom on average in the coupling's effect on the formation energy.", "The hull is built from a list of measured and predicted phases of these elements, in the same method. Most of those were relaxed by a learned potential and then loosely by DFT, which in a few left the potential's cell as it was.", "In our tests the cohesive energies of 22 transition metals missed by 0.4 eV per atom on average, and a compound carries its elements' errors in proportion.", "The states at the Fermi level are averaged over about 0.1 eV.", "A label such as Sc1 counts that element's sites, in the structure's order.", "The formation energy is relative to hcp Sc (ferromagnetic in r²SCAN, unlike the real metal; the moments lower that metal by about 40 meV per Sc atom), fcc Ir and fcc Au.", "Our list of phases has no other structure of this formula, so none was compared."], "structure": {"cell": {"a": 3.302, "c": 13.684}, "sites": [["Sc", "2g", 0, 0, 0.1151], ["Sc", "2g", 0, 0, 0.3717], ["Ir", "1c", 0.5, 0.5, 0], ["Au", "1d", 0.5, 0.5, 0.5], ["Au", "2h", 0.5, 0.5, 0.2453]], "relaxed_in": "r²SCAN", "before_relaxation": {"source": "a calculated one from the Alexandria database", "space_group": "P4/mmm", "cell": {"a": 3.353, "c": 13.558}, "sites": [["Sc", "2g", 0, 0, 0.1139], ["Sc", "2g", 0, 0, 0.3706], ["Ir", "1c", 0.5, 0.5, 0], ["Au", "1d", 0.5, 0.5, 0.5], ["Au", "2h", 0.5, 0.5, 0.2453]]}}, "values": {"formation_energy_eV_per_atom": -0.91, "energy_above_hull_meV_per_atom": 17, "cohesive_energy_eV_per_atom": 5.1, "band_gap_eV": 0.0, "states_at_fermi_level_per_eV_per_atom": 0.64, "unenhanced_sommerfeld_coefficient_mJ_per_K2_per_mol_of_atoms": 1.51, "density_g_per_cm3": 10.71, "volume_Å3_per_atom": 18.65, "magnetic_order": "none", "formation_energy_with_spin_orbit_eV_per_atom": -0.93, "band_gap_with_spin_orbit_eV": 0.0, "states_at_fermi_level_with_spin_orbit_per_eV_per_atom": 0.66, "dimensions_of_bonding": 3, "is_polar": false, "nearest_neighbours_Å": {"Sc–Ir": 2.82, "Sc–Au": 2.91}, "neighbours": {"Sc1": "4 Ir at 2.82 Å, 4 Au at 2.94 Å and 6 Sc (1 at 3.15, 4 at 3.30 and 1 at 3.51 Å)", "Sc2": "8 Au (4 at 2.91 and 4 at 2.92 Å) and 6 Sc (4 at 3.30 and 2 at 3.51 Å)", "Ir": "8 Sc at 2.82 Å, 4 Ir at 3.30 Å and 2 Au at 3.36 Å", "Au1": "8 Sc at 2.92 Å and 4 Au at 3.30 Å", "Au2": "8 Sc (4 at 2.91 and 4 at 2.94 Å), 4 Au at 3.30 Å and 1 Ir at 3.36 Å"}, "lowest_mixture_of_other_formulas": [{"formula": "ScAu", "space_group": "Cmcm", "share_of_atoms": 0.688, "formation_energy_eV_per_atom": -0.86, "structure_is_by_analogy": true}, {"formula": "Sc5Ir4Au", "space_group": "P4/mmm", "share_of_atoms": 0.312, "formation_energy_eV_per_atom": -1.073, "structure_is_from": "Alexandria"}], "energy_above_that_mixture_meV_per_atom": 17}, "notes_on_the_results": {"notes": ["The ScAu in the mixture lies 5 meV per atom below a measured form, which is in space group Pm-3m (COD 1510291).", "No lower state came from starting with parallel or opposed spins. The first, coarse run had moments, which died in the relaxation."]}, "run_times": {"relaxation_and_ground_state": ["The learned potential PET-MAD, first guess at the structure, which DFT may not use (8 atoms): 9 s on 4 vCPUs (Intel Xeon).", "Our DFT code, r²SCAN single point, 9 runs: from 9 s (8 atoms, 256 k-points, spin-polarised, light settings) to 33 s (16 atoms, 128 k-points, spin-polarised, light settings) on 4 vCPUs (AMD EPYC), summing to 2.6 min.", "Our DFT code, r²SCAN single point (16 atoms, 128 k-points, spin-polarised, light settings): 14 s on 16 vCPUs (AMD EPYC).", "Our DFT code, r²SCAN relaxation, 3 runs (8 atoms): from 13 s (256 k-points, spin-polarised, 4 steps) to 14 s (576 k-points, 5 steps) on 16 vCPUs (AMD EPYC), summing to 40 s.", "Our DFT code, r²SCAN single point with band energies (8 atoms, 288 k-points, bands at 162 k-points): 23 s on 4 vCPUs (AMD EPYC).", "Our DFT code, r²SCAN single point with density of states (8 atoms, 144 k-points, 1,152-point k-mesh for the density of states): 17 s on 4 vCPUs (AMD EPYC).", "Our DFT code, r²SCAN+SOC single point with density of states (8 atoms, 144 k-points, 1,152-point k-mesh for the density of states): 22 s on 16 vCPUs (AMD EPYC).", "Together these used 34 vCPU-minutes."]}}